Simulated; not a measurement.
{"formula": "MgCd4S5", "space_group": "I-4", "property": "point defect", "of": {"defect": "Cd on Mg's site"}, "method": {"name": "DD-RSH-CAM supercell at one k-point, with the atoms held where r²SCAN+rVV10 left them after a search in PBEsol, and corrected for its size", "program": "VASP 6.6.1, with our DFT code for the band gap and the permittivities, and pydefect 0.10.1 for the correction"}, "notes": ["Charges from +2 to −2 were calculated, in a supercell of 50 atoms whose images lie 10.9 Å apart. There, at one mean-value k-point, away from Γ, VASP relaxed 16 defect structures with PBEsol, and then, with r²SCAN+rVV10, the best at each charge that the defect held. A relaxation stops, often at its first step in the second functional, once it is predicted to gain under 4 meV more in the first or 8 meV in the second, and that gain is counted. One that runs out of steps may have up to 50 meV left. The size correction (after Kumagai and Oba) uses a static permittivity of 8.2.", "An electron that might trap itself beside it wasn't sought. This Cd has no valence electron left to give once the defect's charge is 0, so at +2 the further holes are on the host's atoms. Only the nearest neighbours are listed, so longer bonds may be left out.", "The remaining notes are on the crystal's structure and ground state.", "The gap in r²SCAN+rVV10 is typically 20 to 30% too narrow, by our tests."], "caution": "Some of these results are doubtful; see the notes after them.", "values": {"host_band_gap_eV": 3.26, "stable_charges": [2, 0], "further_charges_may_be_stable": true, "transition_levels": [{"charges": "+2/0", "above_valence_band_eV": 0.27, "below_conduction_band_eV": 2.99}]}, "structure": {"cell": {"a": 9.181, "c": 5.81}, "sites": [["Mg", "2a", 0, 0, 0], ["Cd", "8g", 0.1005, 0.2981, 0.5008], ["S", "2c", 0, 0.5, 0.25], ["S", "8g", 0.0966, 0.8053, 0.7585]], "relaxed_in": "r²SCAN+rVV10", "starting_structure": "a calculated one, made by putting other elements into a structure from the Materials Project or the Crystallography Open Database and relaxing it with the learned potential PET-OMat"}, "ground_state": {"method": "r²SCAN+rVV10", "program": "our DFT code", "energy_above_hull_meV_per_atom": 14, "magnetic_order": "none"}, "notes_on_the_results": {"notes": ["VASP then ran DD-RSH-CAM on two of the defect's structures and on the perfect cell, with the atoms held. Those are the states that were stable in r²SCAN or might become so, and the hybrid hasn't tested any other charge. The valence-band top is the perfect cell's highest level, moved by r²SCAN's step from its k-point to the true top, and the gap of 3.3 eV is DD-RSH-CAM's by our DFT code. DD-RSH-CAM's share of exact exchange falls from 100% at short range to 20% at long range, which is the inverse of the crystal's electronic permittivity, and is half way between at 0.4 Å.", "As the Fermi level rises through the gap, the defect's charge goes from +2 to 0. (+2/0) lies 0.27 eV above the valence-band top and 2.99 eV below the conduction-band bottom. It takes more than one electron at once, and there the charge +1 lies at most 0.27 eV higher (which is what a free hole adds to the charge of 0), so the size of any negative U isn't known. No negative state was found to be stable in the gap.", "Counting from the valence-band top, the study from r²SCAN+rVV10's energies, in HSE06's gap of 2.6 eV, has no level in the gap.", "At a charge of 0, it has 4 S at 2.53 Å, where Mg had 4 S at 2.44 Å. At a charge of +2, it has 4 S at 2.42 to 2.67 Å, where Mg had 4 S at 2.44 Å, and lies 0.6 Å off the site, and 2 S atoms have moved 0.9 to 1.1 Å off their sites, and two S have formed a bond of 2.12 Å.", "That near the valence-band top, and at so high a charge, (+2/0) may not lie in the gap at all, given the error of the correction for the cell's size."], "on_the_method": {"known_error": "This sort of defect wasn't checked systematically, but donors' levels deeper than 0.1 eV were 0.4 eV from measured ones on average, and anion vacancies' 0.2 eV."}}, "run_times": {"this_property": ["Our DFT code, r²SCAN DFPT permittivity and Born charges with their ground state (10 atoms, 81 k-points, further k-points of its own for the field's response): 35 s on 16 vCPUs (AMD EPYC).", "Our DFT code, RPA@r²SCAN dielectric matrix at one q-point with its ground state (10 atoms, 3 k-points, 1,021 empty bands, 150 eV screening cutoff): 25 s on 16 vCPUs (AMD EPYC).", "Our DFT code, DD-RSH-CAM single point (10 atoms, 45 k-points): 57 s on 16 vCPUs (AMD EPYC).", "Our DFT code, r²SCAN single point, 2 runs (10 atoms): 8 s (45 k-points) and 16 s (160 k-points) on 4 vCPUs (AMD EPYC).", "Our DFT code, r²SCAN single point with band energies, 2 runs (10 atoms, 45 k-points): 8 s (bands at 3 k-points) and 15 s (bands at 42 k-points) on 4 vCPUs (AMD EPYC).", "Our DFT code, HSE06 single point (10 atoms, 45 k-points): 36 s on 16 vCPUs (AMD EPYC).", "Our DFT code, r²SCAN single point with band energies (10 atoms, 5×5×5 k-mesh, bands at 4 k-points): 12 s on 4 vCPUs (AMD EPYC).", "Our DFT code, r²SCAN DFPT Γ-point phonons, permittivity and Born charges with their ground state (10 atoms, 81 k-points, further k-points of its own for the field's response): 50 s on 16 vCPUs (AMD EPYC).", "pydefect, finite-size charge corrections, 14 runs: 2 to 4 s each on 4 vCPUs, summing to 33 s.", "Its runs, timed or not, include those on the perfect crystal, and the semilocal search for the defect's structures."]}}